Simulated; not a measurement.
{"title": "HCl splitting its H–Cl bond, from starts over Ti and NH, on TiN(111), with a full layer of NH in the places of the next N", "sort": "an etchant's dissociation", "process": "chemical etching, by neutral molecules or atoms in a vacuum, with no ions, light or solvent", "equation": "*NH + HCl(g) → Cl (held as an anion, with a Bader charge of -0.7, near the surface but with no covalent bond to it) + *NH–H", "notation": "A star marks an atom that is bound to the rest of the solid, a dot a dangling bond, and (g) one molecule or atom in the gas.", "surface": "TiN(111), with a full layer of NH in the places of the next N.", "molecules": ["HCl, hydrogen chloride"], "series": [{"series": "A molecule parts over two of the surface's atoms (the proton's relay: none; the surface: TiN(111), with a full layer of NH in the places of the next N; the atoms to which its halves are drawn: Ti and NH)", "what_changes": "the etchant", "here": "HCl"}, {"series": "A molecule parts over two of the surface's atoms (the etchant: HCl; the proton's relay: none; the atoms to which its halves are drawn: a cation and NH)", "what_changes": "the surface and its site", "here": "TiN(111), with a full layer of NH in the places of the next N; Ti and NH"}], "method": {"slab": "The slab was cut from the bulk crystal, with 7 atomic layers, of which 4 are Ti. The lowest 3 are held at the bulk's places. A held layer of O covers its back. For this record DFT relaxed all but the 48 held atoms of the slab's 120 (Ti₄₈N₄₈H₁₂O₁₂), in a periodic cell of 10.35 by 10.35 Å at 120° (0.93 nm²) that is 25 Å high.", "dft": "Plane-wave PAW DFT, with a cutoff of 540 eV (around which the plane waves fade out), a 3×3 mesh of k-points shifted from Γ by 0.5 and 0.5 of a step, Gaussian smearing of 0.2 eV and a dipole correction. Each gas is one molecule in a box, at the same cutoff. Structures were converged on r²SCAN+rVV10's own forces, to 0.03 eV/Å unless a doubt says otherwise, by our optimiser, in which a learned potential only chooses the next point. Each energy is then a single point with a search for lower electronic states, magnetic ones included. The values in rev-vdW-DF2 and RPBE are such single points on r²SCAN+rVV10's structures, and not those methods' own minima or saddles. RPBE has no dispersion term, so can put a state that dispersion binds, as it does a large adsorbed molecule, far too high.", "search": "Paths were searched with the potential PET-MAD (PET-MAD-S 1.6, learned from r²SCAN without spin), with D3(BJ) added. From 6 choices of reacting atoms it relaxed 155 poses with the bonds half made, tried to climb from 5 of them to saddles, and drove the bonds from 16 other starts, and found 18 paths, repeats included. The choices were of these sorts: over two bonded atoms; over two atoms that aren't bonded. 2 of the lowest paths were then tried in DFT. The record gives one that runs downhill from the gas if there is one, and otherwise the lowest, preferring those without side reactions. A lower path, or another reaction altogether, may exist. Any barrier between the gas and the path's start wasn't searched for in DFT. Beside those counts, a second search from 25 new starts, with another learned potential, offered DFT two further paths.", "zero_point_terms": "They are harmonic, from the vibrations of 17 atoms at and around the reacting bonds, with all the others held.", "warnings": "The optimiser's points go through the program's interface for dynamics, which can warn of a trajectory's energy whenever the search jumps to an unrelated structure. A real change of electronic state at a given structure shows against its single point, and is then listed as a doubt."}, "known_errors": ["This sort of step hasn't been checked against measurements. Where 17 saddles from the same search were set against experiments, mostly for small molecules on silicon and metals, r²SCAN+rVV10's energy from the gas was off by 0.38 eV on average (70% of their mean size), and too low in 16. In a related check of 14 measured bonds of H, O, Cl and I atoms to metals, r²SCAN+rVV10 overbound by a mean 12% (28% in the four with a halogen), where RPBE erred by 5%.", "In a random 44 steps with a whole barrier, a harder search from another seed moved that by a mean 0.04 eV (3%), and lowered no highest saddle by over 0.05 eV, but in two it found only a barrier 0.3 or 0.5 eV (5 or 48%) higher. Of eight with a partial or stray path, it lowered one by 1.05 eV (75% of those barriers' mean). Of 11 with no barrier, it gave a saddle in one. ", "Energies are electronic ones, extrapolated to no smearing, with no zero-point, thermal or entropy terms and no spin–orbit coupling. They hold for this slab and coverage, and the slab's size wasn't varied for this case."], "doubts": ["The full, ordered layer is an idealised ending."], "reacting_bonds": {"mechanism_searched": "The molecule's Cl is drawn towards Ti, but may end elsewhere. Its H goes to NH.", "site_and_mechanism": "over two atoms that aren't bonded", "bonds_to_form": ["N87–H122"], "bonds_to_break": ["Cl121–H122"], "pairs_that_the_search_drew_together": ["Ti73–Cl121"]}, "outcome": "No barrier was found along this path. DFT followed it downhill to the reacted state. It starts 0.38 eV below the reactants apart, with the gas's nearest atom 2.0 Å from one of the surface's. That took a rough scan of the bonds' lengths out of a shallow minimum, which rose by no more than 0.01 eV.", "values": [{"quantity": "barrier from the path's start to its end", "definition": "No saddle was found, in r²SCAN+rVV10. The other methods didn't test that.", "eV": {"r²SCAN+rVV10": 0.0}}, {"quantity": "adsorption energy", "definition": "The energy of the path's start less that of the reactants apart. It's negative where the gas binds, before it reacts. Only places near the reacting sites were searched.", "eV": {"r²SCAN+rVV10": -0.38, "rev-vdW-DF2": -0.32, "RPBE": 0.02}, "agreement": "The slab's 2 methods with dispersion agree on the sign, and span 0.06 eV, or 16% of r²SCAN+rVV10's value.", "zero_point_term_to_add_eV": {"r²SCAN+rVV10": 0.04}}, {"quantity": "reaction energy", "definition": "The energy of the path's end less that of the reactants apart. It's negative where the step releases energy. The product is the minimum in which this path ends, and may not be the lowest.", "eV": {"r²SCAN+rVV10": -0.75, "rev-vdW-DF2": -0.68, "RPBE": -0.29}, "agreement": "The slab's 2 methods with dispersion agree on the sign, and span 0.07 eV, or 9% of r²SCAN+rVV10's value. RPBE, without dispersion, has the same sign as r²SCAN+rVV10.", "zero_point_term_to_add_eV": {"r²SCAN+rVV10": 0.14}}], "states": {"about": "All of these are r²SCAN+rVV10's, unless a key names another method. An atom's number is its place in the cell, and a bonded neighbour is any atom within about 1.3 times the sum of the covalent radii, which at a saddle can be a mere contact. Energies count from the surface before the step, with any arriving gas far away. Stiff vibrations are the harmonic ones above 1300 cm⁻¹, of the atoms around the reacting bonds alone. Where a molecule has no bound empty level, its LUMO is a state of its box. A d band's centre is taken from 10 eV below the Fermi level to 5 eV above. The dipole is the whole cell's, and is positive where its positive end is on top.", "in_order": [{"state": "the surface before the step", "is": "a minimum", "stiff_vibrations_per_cm": [3511, 3511, 3515, 3516], "bonded_neighbours_Å": {"Ti73": "N105 2.03, N85 2.03, N103 2.03, N61 2.12, N70 2.12, N72 2.12", "N87": "H88 1.01, Ti74 2.03, Ti81 2.03, Ti77 2.03"}, "bader_charges_e": {"Ti73": 2.0, "N87": -1.45}, "work_function_eV": 2.49, "d_band_centres_from_the_fermi_level_eV": {"Ti73": 0.73}, "dipole_e_Å": 1.76}, {"state": "the arriving gas", "is": "a molecule of HCl", "lengths_Å": {"Cl121–H122": 1.28}, "stiff_vibrations_per_cm": [2974], "bonded_neighbours_Å": {"Cl121": "H122 1.28", "H122": "Cl121 1.28"}, "bader_charges_e": {"Cl121": -0.29, "H122": 0.29}, "homo_lumo_gap_eV": {"r²SCAN+rVV10": 7.77}}, {"state": "the path's start", "is": "a minimum", "energy_eV": -0.38, "lengths_Å": {"N87–H122": 2.34, "Cl121–H122": 1.31, "Ti73–Cl121": 4.33}, "stiff_vibrations_per_cm": [2637, 3513, 3514, 3515, 3518], "bonded_neighbours_Å": {"Ti73": "N103 2.03, N105 2.03, N85 2.03, N61 2.12, N70 2.13, N72 2.13", "N87": "H88 1.01, Ti77 2.03, Ti74 2.03, Ti81 2.05", "Cl121": "H122 1.31", "H122": "Cl121 1.31"}, "bader_charges_e": {"Ti73": 2.0, "N87": -1.47, "Cl121": -0.4, "H122": 0.36, "sum over the atoms from the gas": -0.03}, "work_function_eV": 3.1, "dipole_e_Å": 1.45}, {"state": "the path's end", "is": "a minimum", "energy_eV": -0.75, "lengths_Å": {"N87–H122": 1.06, "Cl121–H122": 2.05, "Ti73–Cl121": 4.02}, "stiff_vibrations_per_cm": [1565, 2763, 3084, 3158, 3370, 3491], "bonded_neighbours_Å": {"Ti73": "N85 2.02, N105 2.02, N103 2.04, N72 2.11, N70 2.11, N61 2.12", "N87": "H88 1.03, H122 1.06, Ti74 2.14, Ti77 2.14, Ti81 2.30", "Cl121": "none", "H122": "N87 1.06"}, "bader_charges_e": {"Ti73": 2.0, "N87": -1.46, "Cl121": -0.75, "H122": 0.47, "sum over the atoms from the gas": -0.28}, "work_function_eV": 4.64, "dipole_e_Å": 0.66}]}, "structures": {"about": "Positions in Å of the reacting groups and the atoms that hold them, with the vacuum along +z. The minima and saddles are r²SCAN+rVV10's. The slab is periodic in its plane, so two bonded atoms may be printed a cell apart.", "the path's start": "N61 -3.45 8.96 13.07; N70 -6.04 7.47 13.05; N72 -3.45 5.97 13.05; Ti73 -4.31 7.47 14.30; Ti74 -4.31 10.45 14.30; Ti77 -1.73 8.96 14.30; Ti81 -1.72 11.96 14.27; N85 -2.58 7.46 15.36; N87 -2.58 10.46 15.36; H88 -2.48 10.64 16.35; N103 -5.17 5.97 15.36; N105 -5.18 8.96 15.36; Cl121 -3.44 8.97 18.27; H122 -3.41 8.97 16.96", "the path's end": "N61 -3.44 8.97 13.04; N70 -6.04 7.47 13.04; N72 -3.45 5.97 13.04; Ti73 -4.31 7.47 14.26; Ti74 -4.35 10.46 14.26; Ti77 -1.70 8.93 14.26; Ti81 -1.70 11.99 14.22; N85 -2.59 7.47 15.33; N87 -2.64 10.36 15.54; H88 -2.23 11.09 16.14; N103 -5.17 5.98 15.35; N105 -5.17 8.96 15.33; Cl121 -3.57 8.73 18.01; H122 -3.00 9.74 16.32"}, "run_times": ["search for the step's paths with the learned potential PET-MAD and D3(BJ) (122 atoms): 704 s on 16 vCPUs (AMD EPYC).", "starts for a second search with the learned potential PET-MAD and D3(BJ) (122 atoms): 134 s on 8 vCPUs (Intel Xeon).", "searches for saddles and their ends with a learned potential, and not DFT (122 atoms): 11 s on one shared H100.", "single points on a second search's paths with the learned potential PET-MAD and D3(BJ) (122 atoms): 40 s on 4 vCPUs (Intel Xeon).", "r²SCAN+rVV10 relaxation, with the learned potential PET-MAD choosing the steps, 2 runs (120 to 122 atoms): 103 to 315 s each on 16 vCPUs (AMD EPYC).", "r²SCAN+rVV10 single point, with a search for lower electronic states, 4 runs (120 to 122 atoms): 511 to 2,656 s each on 16 vCPUs (AMD EPYC, Intel Xeon).", "r²SCAN+rVV10 relaxation of a molecule in the DFT code, with the learned potential PET-MAD choosing the steps (2 atoms): 11 s on 8 vCPUs (AMD EPYC).", "r²SCAN+rVV10 single point of a molecule in the DFT code, with a search for lower electronic states (2 atoms): 15 s on 8 vCPUs (AMD EPYC).", "r²SCAN+rVV10 search for saddles and their ends in the DFT code, with the learned potential PET-MAD choosing the steps (122 atoms): 4,180 s on 16 vCPUs (AMD EPYC).", "rev-vdW-DF2 single point of a molecule in the DFT code, with a search for lower electronic states (2 atoms): 12 s on 8 vCPUs (AMD EPYC).", "RPBE single point of a molecule in the DFT code, with a search for lower electronic states (2 atoms): 6 s on 8 vCPUs (AMD EPYC).", "rev-vdW-DF2 single point, with a search for lower electronic states (120 atoms): 301 s on 16 vCPUs (AMD EPYC).", "RPBE single point, with a search for lower electronic states (120 atoms): 319 s on 16 vCPUs (AMD EPYC).", "rev-vdW-DF2 single points on 2 structures in the DFT code, with a search for lower electronic states (122 atoms): 1,618 s on 16 vCPUs (Intel Xeon).", "RPBE single points on 2 structures in the DFT code, with a search for lower electronic states (122 atoms): 1,143 s on 16 vCPUs (Intel Xeon).", "r²SCAN+rVV10 force constants by finite differences in the DFT code, 3 runs (120 to 122 atoms): 2,936 to 5,439 s each on 16 vCPUs (AMD EPYC, Intel Xeon).", "r²SCAN+rVV10 force constants by finite differences in the DFT code (2 atoms): 27 s on 8 vCPUs (AMD EPYC)."]}